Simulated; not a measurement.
{"formula": "Mg2SiS4", "space_group": "Pnma", "property": "point defect", "of": {"defect": "F on S's site", "site": ["S", "4c", 0.4078, 0.25, 0.2611]}, "method": {"name": "HSE06 supercell at one k-point, with the atoms held where r²SCAN left them after a search in PBEsol, and corrected for its size", "program": "VASP 6.6.1, with our DFT code for the band gap and the permittivities, and pydefect 0.10.1 for the correction", "known_error": "Twenty donors' levels were 0.13 eV from measured ones on average, but the eight deeper than 0.1 eV were 0.3 off and the worst 1.2."}, "notes": ["Only the nearest neighbours are listed, so longer bonds may be left out.", "The remaining notes are on the crystal's structure and ground state.", "The gap in r²SCAN is typically 20 to 30% too narrow, by our tests."], "caution": "Some of these results are doubtful; see the notes after them.", "structure": {"cell": {"a": 12.722, "b": 7.434, "c": 5.926}, "sites": [["Mg", "4a", 0, 0, 0], ["Mg", "4c", 0.2312, 0.25, 0.4927], ["Si", "4c", 0.4105, 0.25, 0.9059], ["S", "4c", 0.065, 0.25, 0.739], ["S", "4c", 0.4078, 0.25, 0.2611], ["S", "8d", 0.1661, 0.5242, 0.2533]], "relaxed_in": "r²SCAN", "starting_structure": "a calculated one from the Materials Project"}, "values": {"host_band_gap_eV": 4.03, "stable_charges": [1, -1], "transition_levels": [{"charges": "+1/-1", "above_valence_band_eV": 2.77, "below_conduction_band_eV": 1.26}]}, "ground_state": {"method": "r²SCAN", "program": "our DFT code", "energy_above_hull_meV_per_atom": 0, "magnetic_order": "none"}, "notes_on_the_results": {"notes": ["Charges from +1 to −1 were calculated, in a supercell of 56 atoms whose images lie 9.5 Å apart. There, at one mean-value k-point, away from Γ, VASP relaxed ten defect structures with PBEsol, and then, with r²SCAN, the best at each charge that the defect held. A relaxation stops, often at its first step in the second functional, once it is predicted to gain under 4 meV more in the first or 8 meV in the second, and that gain is counted. One that runs out of steps may have up to 50 meV left. The size correction (after Kumagai and Oba) uses a static permittivity of 8.5 to 9.5 by axis. Of three sites it is on the one that is lowest at a charge of +1, by 0.08 and 0.14 eV in PBEsol. Its other charges were started only there, and on another site its levels may differ.", "VASP then ran HSE06 on three of the defect's structures and on the perfect cell, with the atoms held. Those are the states that were stable in r²SCAN or might become so, and the hybrid hasn't tested any other charge. The valence-band top is the perfect cell's highest level, moved by r²SCAN's step from its k-point to the true top, and the gap of 4.0 eV is HSE06's by our DFT code.", "As the Fermi level rises through the gap, the defect's charge goes from +1 to −1. (+1/−1) lies 2.77 eV above the valence-band top and 1.26 eV below the conduction-band bottom. It takes more than one electron at once (negative U), and there the charge 0 lies 0.29 eV higher.", "Counting from the valence-band top, the study from r²SCAN's energies, in the same gap, has (+1/−1) at 2.73 eV.", "At a charge of +1, it has 1 Si at 1.64 Å, where S had 1 Si at 2.11 Å and 3 Mg at 2.62 Å (of which 3 Mg are now 3.17 to 3.28 Å away), and lies 0.6 Å off the site. At a charge of −1, it has 3 Mg at 2.06 to 2.13 Å, where S had 1 Si at 2.11 Å and 3 Mg at 2.62 Å (of which 1 Si is now 2.84 Å away), and lies 0.9 Å off the site.", "HSE06 often makes so wide a gap too narrow, by a few tenths of an eV or, in the widest, by over 2 eV, so levels may lie further from one edge or both than is given, and one just inside the true gap may be missed."]}, "run_times": {"this_property": ["Our DFT code, r²SCAN single point (28 atoms, 16 k-points): 14 s on 4 vCPUs (AMD EPYC).", "Our DFT code, HSE06 single point (28 atoms, 18 k-points): 57 s on 32 vCPUs (AMD EPYC).", "Our DFT code, r²SCAN single point with band energies (28 atoms, 40 k-points, bands at 4 k-points): 11 s on 16 vCPUs (AMD EPYC).", "Our DFT code, r²SCAN DFPT Γ-point phonons, permittivity and Born charges with their ground state (28 atoms, 16 k-points, further k-points of its own for the field's response): 87 s on 16 vCPUs (AMD EPYC).", "pydefect, finite-size charge corrections, 11 runs: 2 to 3 s each on 4 vCPUs (Intel Xeon), summing to 23 s.", "Its runs, timed or not, include those on the perfect crystal, and the semilocal search for the defect's structures."]}}